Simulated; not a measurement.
{"material": "amorphous In₅₄Sn₃₀Zn₁₆ oxide", "nominal_atomic_percent": {"In": 21.01, "O": 61.09, "Sn": 11.67, "Zn": 6.23}, "how_its_cells_were_made": "The learned potential PET-MAD-S 1.6 cooled 6 melts of about 102 atoms (starting temperature 3500 to 3800 K) at 76 to 84 K/ps, with its pressure corrected to DFT's, to 45% of their starting temperature, and then to 300 K in a few ps. VASP, in r²SCAN+rVV10 without spin, then relaxed each glass's atoms and volume at 0 K. Springs kept the hot anions from pairing. So fast a quench leaves more disorder than a real glass has, and the composition may really crystallise or unmix.", "cells": 6, "density": {"method": "The volume that VASP's r²SCAN+rVV10 gave after the learned potential's quench.", "known_error": "It was 4% from the measured density (root mean square) in 45 oxide glasses and dense films.", "g_per_cm3": 6.61}, "thermal_conductivity": {"method": "Calculated by the harmonic theory of Allen and Feldman, in r²SCAN+rVV10 without spin, by our plane-wave PAW DFT code. That relaxed each cell's atoms again at its volume, to 0.003 eV/Å, and found its force constants by perturbation theory, at 500 eV and Γ. They were interpolated to 4×4×4 wavevectors, with the long-ranged forces of the Born charges. A mode's diffusivity sums its couplings to the others by the heat flux, and we gave that sum's delta function a Gaussian's standard deviation of 0.96 to 1 meV, which is four spacings of the lower half of the modes. The modes have Bose–Einstein statistics, and the structure is frozen at every temperature. Anharmonicity, the long free paths of sound waves, any electrons' heat and a film's interfaces are left out.", "known_error": "It usually reads low, and it failed its check on films. For about 55 bulk oxide glasses at room temperature, it gave a median 0.8 of the measured value, and 0.65 to 1.1 for eight in ten. About a quarter of those were measured as diffusivities, which we multiplied by our own heat capacities. For 19 oxide and nitride films the median was 0.8 too, but that range was 0.5 to 1.6, and it predicted the changes between one laboratory's films no better than assuming none. In–Zn and In–Ga–Zn oxides read 0.45 to 0.75, and no oxide of Hf or Zr could be checked. Other temperatures are nearly unchecked, and the cold values can be much lower still, as Si₃N₄'s was at 100 K.", "numerical_tests": "In tests on three to fourteen oxide cells each, other k-points, a higher cutoff or HSE06 moved the value at 300 K by under 2%. Twice the atoms moved Al₂O₃'s by 2%, and SiO₂'s by −1 ± 8%. VASP's force constants, with our own sum, agreed within 3% in two cells.", "cautions": ["Some of these results are doubtful; see the notes after them."], "at_300_k_w_per_m_k": 0.798, "its_standard_error_over_the_cells": 0.01, "by_cell_at_300_k_w_per_m_k": {"1": 0.788, "2": 0.75, "3": 0.835, "4": 0.812, "5": 0.785, "6": 0.815}, "thermal_diffusivity_at_300_k_mm2_per_s": 0.32, "by_temperature_w_per_m_k": {"100 K": 0.446, "150 K": 0.586, "200 K": 0.684, "250 K": 0.751, "300 K": 0.798, "400 K": 0.854, "500 K": 0.885, "600 K": 0.903}, "notes_on_the_results": {"cautions": ["In cell 4, the Bragg reflections are near or over our limit for a glass, so there may be some crystalline order."]}}, "minimum_thermal_conductivity": {"method": "Cahill and Pohl's formula, for comparison, with the speeds of sound from Voigt's averages of VASP's r²SCAN+rVV10 elastic constants. For those a learned potential proposed how the ions follow a strain.", "known_error": "For about 75 oxides and nitrides, the value at 300 K was a median 1.0 times the measured one, and 0.7 to 1.6 for eight in ten. Such cells' Young's moduli average about a fifth under the measured ones, so the speeds are probably a tenth low.", "longitudinal_and_transverse_speeds_km_per_s": [5.03, 2.54], "at_300_k_w_per_m_k": 0.91, "at_high_temperature_w_per_m_k": 1.0}, "thermodynamics": {"method": "Our harmonic sums over the same r²SCAN+rVV10 modes of our DFT code, at constant volume.", "known_error": "They weren't checked against measurements. They leave out anharmonicity, expansion, the glass transition and the configurational entropy.", "heat_capacity_j_per_g_k": {"100 K": 0.169, "150 K": 0.245, "200 K": 0.304, "250 K": 0.346, "300 K": 0.377, "400 K": 0.415, "500 K": 0.436, "600 K": 0.449}, "vibrational_entropy_at_300_k_j_per_k_and_mole_of_atoms": 21.8, "zero_point_energy_mev_per_atom": 62.5}, "vibrations": {"method": "Our sums over the same harmonic r²SCAN+rVV10 modes and Allen–Feldman diffusivities of our DFT code, with the cells pooled. A participation ratio is 1 where all atoms share a mode's energy equally.", "known_error": "They weren't checked against measurements. In four cells of various glasses, VASP's wavenumbers agreed within about 5 cm⁻¹ (root mean square). So small a cell describes the lowest band poorly, and overstates a localised mode's participation ratio.", "columns": ["per cent of the modes", "their mean diffusivity in mm²/s", "per cent of the conductivity at 300 K", "their mean participation ratio at Γ", "per cent of the infrared intensity at Γ, by the Born charges of every cell"], "by_wavenumber_per_cm": {"0 to 50": [1.9, 0.846, 6.3, 0.16, 0.3], "50 to 100": [9.3, 0.475, 17.4, 0.28, 1.5], "100 to 150": [11.8, 0.409, 18.7, 0.31, 2.1], "150 to 200": [10.1, 0.377, 14.3, 0.37, 4.3], "200 to 250": [9.0, 0.294, 9.6, 0.38, 5.5], "250 to 300": [7.4, 0.206, 5.3, 0.35, 8.1], "300 to 350": [6.1, 0.2, 4.0, 0.27, 11.8], "350 to 400": [5.9, 0.238, 4.3, 0.26, 13.6], "400 to 450": [6.4, 0.253, 4.6, 0.25, 15.0], "450 to 500": [6.7, 0.267, 4.7, 0.26, 11.8], "500 to 550": [6.4, 0.262, 4.0, 0.27, 9.7], "550 to 600": [6.1, 0.23, 3.1, 0.24, 6.6], "600 to 650": [5.5, 0.201, 2.2, 0.2, 4.7], "650 to 700": [4.4, 0.135, 1.1, 0.14, 3.1], "700 to 750": [2.3, 0.049, 0.2, 0.05, 1.4], "750 to 800": [0.6, 0.012, 0.0, 0.02, 0.5]}}, "dielectric_response": {"method": "Perturbation theory in r²SCAN+rVV10 by our DFT code, on a shifted 2×2×2 mesh, with the ions' part from the harmonic modes at Γ. One soft mode can dominate that part in a cell, so these are medians over every cell.", "known_error": "These weren't themselves checked against measurements. In 356 oxide cells both constants were a median 2% above those of a method in VASP, whose static constant erred by about 25% against measured oxides. That one was 1.6 to 1.8 times too high for five of nine films with much La or Zr, and only 0.4 to 0.6 of the four highest measured constants, those of Nb₂O₅, SrTa₂O₆, LaLuO₃ and a bismuth borate.", "electronic_dielectric_constant": 4.4, "static_dielectric_constant": 15.6, "mean_born_charges_e": {"In": 3.29, "O": -2.12, "Sn": 4.0, "Zn": 2.19}}, "run_times": ["r²SCAN+rVV10 relaxation, perturbation theory with a field and Allen–Feldman sums in our DFT code, 6 runs (98 to 105 atoms): 639 to 1,200 s each on 16 vCPUs (AMD EPYC, Intel Xeon)."]}